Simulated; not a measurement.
{"material": "amorphous Zn₆₀In₂₄W₁₆ oxide", "nominal_atomic_percent": {"In": 9.84, "O": 59.02, "W": 6.56, "Zn": 24.59}, "how_its_cells_were_made": "The learned potential PET-MAD-S 1.6 cooled 6 melts of about 102 atoms (starting temperature 2700 to 3300 K) at 59 to 72 K/ps, with its pressure corrected to DFT's, to 45% of their starting temperature, and then to 300 K in a few ps. VASP, in r²SCAN+rVV10 without spin, then relaxed each glass's atoms and volume at 0 K. Springs kept the hot anions from pairing. So fast a quench leaves more disorder than a real glass has, and the composition may really crystallise or unmix.", "cell": "Number 4 of 6. One cell's values scatter about the glass's.", "atoms_in_the_cell": {"In": 10, "O": 61, "W": 7, "Zn": 25}, "structure": {"method": "A learned potential's quench, last relaxed in r²SCAN+rVV10 by our DFT code.", "cubic_cell_side_angstrom": 10.929, "positions_angstrom": {"In": [[4.17, 2.08, 5.42], [10.16, 0.67, 4.36], [4.59, 2.75, 10.38], [6.96, 5.89, 10.05], [3.9, 10.47, 0.6], [5.21, 9.93, 4.01], [1.14, 8.94, 1.14], [2.63, 1.59, 2.63], [2.1, 9.69, 4.84], [4.2, 7.53, 10.64]], "O": [[5.7, 1.25, 9.27], [4.43, 0.8, 7.01], [8.98, 10.1, 5.93], [6.16, 0.57, 3.02], [9.32, 10.12, 3.05], [9.7, 7.15, 3.61], [8.78, 3.15, 9.45], [8.44, 10.35, 8.74], [7.45, 5.46, 4.6], [3.77, 3.79, 8.78], [2.55, 8.83, 10.57], [3.48, 9.31, 7.8], [10.41, 7.61, 0.79], [0.54, 1.76, 3.07], [1.42, 7.88, 5.85], [10.17, 2.0, 6.13], [6.5, 3.82, 10.33], [1.38, 5.21, 10.51], [0.74, 0.02, 5.63], [10.54, 10.46, 0.3], [4.32, 1.54, 1.11], [5.07, 6.5, 6.46], [9.22, 7.27, 6.05], [3.95, 4.16, 6.14], [9.54, 4.67, 3.38], [0.6, 3.27, 8.08], [7.71, 1.55, 7.15], [7.69, 1.6, 0.62], [5.17, 9.44, 10.13], [2.81, 6.11, 7.81], [6.81, 3.68, 1.95], [8.55, 5.16, 0.59], [6.22, 4.36, 7.78], [1.31, 5.21, 2.64], [3.49, 0.36, 4.22], [6.22, 9.78, 7.9], [5.96, 6.79, 0.79], [10.59, 5.97, 8.39], [9.96, 2.9, 1.04], [1.85, 3.06, 1.16], [0.75, 0.44, 8.34], [2.95, 6.67, 1.24], [3.3, 0.38, 9.58], [6.13, 2.84, 4.96], [1.63, 8.42, 3.11], [8.9, 4.45, 6.43], [6.45, 10.66, 5.62], [4.06, 4.41, 0.78], [0.23, 5.4, 5.3], [4.58, 9.07, 2.06], [7.54, 9.56, 0.91], [0.12, 8.67, 8.76], [3.85, 3.04, 3.5], [8.09, 7.49, 9.56], [6.79, 8.37, 3.85], [4.74, 6.1, 3.41], [2.18, 2.18, 6.14], [1.99, 10.89, 1.49], [3.89, 8.52, 4.82], [5.03, 6.27, 9.2], [8.6, 1.84, 3.62]], "W": [[4.61, 10.72, 8.45], [8.31, 3.25, 0.33], [2.26, 4.86, 1.06], [0.74, 1.74, 7.04], [7.69, 10.7, 7.06], [4.43, 5.15, 7.7], [9.4, 5.71, 5.14]], "Zn": [[9.55, 6.18, 1.91], [0.19, 1.15, 1.15], [3.52, 7.62, 2.94], [1.85, 9.53, 8.85], [0.06, 3.58, 2.81], [0.81, 6.95, 4.09], [1.39, 5.06, 8.55], [6.93, 2.65, 8.62], [7.14, 1.24, 4.65], [7.17, 9.2, 9.91], [0.02, 7.56, 7.14], [5.58, 5.21, 1.85], [9.34, 9.17, 1.29], [5.52, 2.31, 2.47], [9.75, 4.24, 8.15], [6.45, 8.31, 1.89], [10.25, 10.37, 9.31], [8.68, 8.72, 4.35], [3.36, 7.7, 6.58], [10.02, 7.25, 9.77], [7.88, 3.67, 3.54], [6.95, 4.16, 6.05], [7.84, 0.29, 2.07], [6.01, 6.86, 4.79], [3.91, 4.76, 4.35]]}}, "density": {"method": "The volume that VASP's r²SCAN+rVV10 gave after the learned potential's quench.", "known_error": "It was 4% from the measured density (root mean square) in 45 oxide glasses and dense films.", "g_per_cm3": 6.42}, "thermal_conductivity": {"method": "Calculated by the harmonic theory of Allen and Feldman, in r²SCAN+rVV10 without spin, by our plane-wave PAW DFT code. That relaxed the cell's atoms again at its volume, to 0.003 eV/Å, and found its force constants by perturbation theory, at 500 eV and Γ. They were interpolated to 4×4×4 wavevectors, with the long-ranged forces of the Born charges. A mode's diffusivity sums its couplings to the others by the heat flux, and we gave that sum's delta function a Gaussian's standard deviation of 0.92 meV, which is four spacings of the lower half of the modes. The modes have Bose–Einstein statistics, and the structure is frozen at every temperature. Anharmonicity, the long free paths of sound waves, any electrons' heat and a film's interfaces are left out.", "known_error": "It usually reads low, and it failed its check on films. For about 55 bulk oxide glasses at room temperature, it gave a median 0.8 of the measured value, and 0.65 to 1.1 for eight in ten. About a quarter of those were measured as diffusivities, which we multiplied by our own heat capacities. For 19 oxide and nitride films the median was 0.8 too, but that range was 0.5 to 1.6, and it predicted the changes between one laboratory's films no better than assuming none. In–Zn and In–Ga–Zn oxides read 0.45 to 0.75, and no oxide of Hf or Zr could be checked. Other temperatures are nearly unchecked, and the cold values can be much lower still, as Si₃N₄'s was at 100 K.", "cautions": ["Some of these results are doubtful; see the notes after them."], "at_300_k_w_per_m_k": 0.753, "along_x_y_and_z_at_300_k_w_per_m_k": [0.728, 0.776, 0.755], "by_temperature_w_per_m_k": {"100 K": 0.435, "150 K": 0.564, "200 K": 0.652, "250 K": 0.712, "300 K": 0.753, "400 K": 0.804, "500 K": 0.831, "600 K": 0.847}, "notes_on_the_results": {"cautions": ["In this cell, some interpolated modes away from Γ are imaginary, and are left out."]}}, "dielectric_response": {"method": "Perturbation theory in r²SCAN+rVV10 by our DFT code, on a shifted 2×2×2 mesh, with the ions' part from the harmonic modes at Γ. One soft mode can dominate that part in a cell.", "known_error": "These weren't themselves checked against measurements. In 356 oxide cells both constants were a median 2% above those of a method in VASP, whose static constant erred by about 25% against measured oxides. That one was 1.6 to 1.8 times too high for five of nine films with much La or Zr, and only 0.4 to 0.6 of the four highest measured constants, those of Nb₂O₅, SrTa₂O₆, LaLuO₃ and a bismuth borate.", "electronic_dielectric_constant": 4.29, "static_dielectric_constant": 23.1, "mean_born_charges_e": {"In": 3.37, "O": -2.15, "W": 6.01, "Zn": 2.22}}, "run_times": ["r²SCAN+rVV10 relaxation, perturbation theory with a field and Allen–Feldman sums in our DFT code (103 atoms): 710 s on 16 vCPUs (Intel Xeon)."]}